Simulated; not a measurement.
{"formula": "NiRhAuSn", "space_group": "F-43m", "property": "relaxed structure and formation energy", "method": {"name": "r²SCAN", "program": "dft", "known_error": "On alloys and other crystals with few anions or none in our tests, it missed measured formation enthalpies by 0.05 eV per atom and volumes by 1.5% on average. Its competing phases and elements may have used any of our builds. Put on one zero, their energies agreed within 0.13 meV per atom in nine of ten, but about one magnetic run in fifty ended in another state."}, "notes": ["A learned potential took the relaxation's first steps, and DFT finished it. No distortion of lower symmetry was looked for, except any that an order of spins or orbitals brings, so the crystal may be unstable against one.", "The values with spin–orbit coupling rest on a further run, with no atom moved. All the others leave it out.", "The hull is built from a list of measured and predicted phases of these elements, in the same method. Most of those were relaxed by a learned potential and then loosely by DFT, which in a few left the potential's cell as it was.", "In our tests the cohesive energies of 22 transition metals missed by 0.4 eV per atom on average, and a compound carries its elements' errors in proportion.", "The states at the Fermi level are averaged over about 0.1 eV.", "Our list of phases has no other structure of this formula, so none was compared.", "r²SCAN puts grey tin, the reference for Sn, about 0.1 eV per atom too far below white tin, the metal (against the real difference in Mehl et al., arXiv:2010.07168). So a metal's formation energy can be about 0.1 eV too high for each Sn atom, as our fit to measured intermetallics also finds, with a wide scatter. That changes its energy above the hull only where elemental Sn is a competing phase."], "caution": "Some of these results are doubtful; see the notes after them.", "values": {"formation_energy_eV_per_atom": -0.118, "energy_above_hull_meV_per_atom": 126, "cohesive_energy_eV_per_atom": 4.31, "band_gap_eV": 0.0, "states_at_fermi_level_per_eV_per_atom": 0.65, "unenhanced_sommerfeld_coefficient_mJ_per_K2_per_mol_of_atoms": 1.53, "density_g_per_cm3": 12.89, "volume_Å3_per_atom": 15.37, "magnetic_order": "none", "formation_energy_with_spin_orbit_eV_per_atom": -0.124, "band_gap_with_spin_orbit_eV": 0.0, "states_at_fermi_level_with_spin_orbit_per_eV_per_atom": 0.65, "dimensions_of_bonding": 3, "is_polar": false, "nearest_neighbours_Å": {"Ni–Au": 2.71, "Ni–Sn": 2.71, "Rh–Au": 2.71}, "neighbours": {"Ni": "4 Au at 2.71 Å, 4 Sn at 2.71 Å and 6 Rh at 3.13 Å", "Rh": "4 Au at 2.71 Å, 4 Sn at 2.71 Å and 6 Ni at 3.13 Å", "Au": "4 Rh at 2.71 Å, 4 Ni at 2.71 Å and 6 Sn at 3.13 Å", "Sn": "4 Ni at 2.71 Å, 4 Rh at 2.71 Å and 6 Au at 3.13 Å"}, "lowest_mixture_of_other_formulas": [{"formula": "RhSn", "space_group": "Pnma", "share_of_atoms": 0.5, "formation_energy_eV_per_atom": -0.488, "structure_is_by_analogy": true}, {"formula": "Au", "share_of_atoms": 0.25}, {"formula": "Ni", "share_of_atoms": 0.25}], "energy_above_that_mixture_meV_per_atom": 126}, "structure": {"cell": {"a": 6.265}, "sites": [["Ni", "4a", 0, 0, 0], ["Rh", "4b", 0.5, 0.5, 0.5], ["Au", "4c", 0.25, 0.25, 0.25], ["Sn", "4d", 0.75, 0.75, 0.75]], "relaxed_in": "r²SCAN", "before_relaxation": {"source": "a calculated one from the Open Quantum Materials Database", "space_group": "F-43m", "cell": {"a": 6.333}, "sites": [["Ni", "4a", 0, 0, 0], ["Rh", "4b", 0.5, 0.5, 0.5], ["Au", "4c", 0.25, 0.25, 0.25], ["Sn", "4d", 0.75, 0.75, 0.75]]}}, "notes_on_the_results": {"notes": ["In a separate calculation of its elastic constants at 0 K, a strain lowered the structure's energy, so it came out mechanically unstable. These values are for it undistorted.", "The formation energy is relative to ferromagnetic fcc Ni, fcc Rh, fcc Au and grey Sn.", "The RhSn in the mixture lies 27 meV per atom below a measured form, which is in space group P2_13 (COD 1538742).", "No lower state came from starting with parallel or opposed spins. The first, coarse run had moments, which died in the relaxation."]}, "run_times": {"relaxation_and_ground_state": ["The learned potential PET-OMat, first guess at the structure, which DFT may not use (4 atoms): 12 s on 4 vCPUs (AMD EPYC).", "r²SCAN single point, 7 runs: from 7 s (4 atoms, 8×8×8 k-mesh, light settings) to 18 s (8 atoms, 256 k-points, spin-polarised, light settings) on 4 vCPUs, summing to 88 s.", "r²SCAN relaxation, 3 runs (4 atoms, 4 steps): from 9 s (9×9×9 k-mesh, spin-polarised) to 23 s (15×15×15 k-mesh) on 4 vCPUs, summing to 41 s.", "r²SCAN single point with band energies (4 atoms, 9×9×9 k-mesh, bands at 132 k-points): 14 s on 4 vCPUs (Intel Xeon).", "r²SCAN single point with density of states (4 atoms, 13×13×13 k-mesh): 18 s on 4 vCPUs (Intel Xeon).", "r²SCAN+SOC single point with density of states (4 atoms, 13×13×13 k-mesh): 14 s on 16 vCPUs (Intel Xeon).", "Together these used 15 vCPU-minutes."]}}